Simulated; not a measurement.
{"material": "rutile TiO₂ with 2 Sc for Ti and 1 W for Ti in 8 formula units, in the lowest arrangement found, stress-free", "wanted": "its energy against competing phases", "series": ["rutile TiO₂ with 2 Sc for Ti in 8 formula units, made neutral, in the lowest arrangement found, stress-free: what makes it neutral changes", "rutile TiO₂ with 2 M for Ti and 1 W for Ti in 8 formula units, in the lowest arrangement found, stress-free: M changes", "rutile TiO₂ with 2 Sc for Ti and 1 M for Ti in 8 formula units, in the lowest arrangement found, stress-free: M changes", "rutile TiO₂ with n times 2 Sc for Ti and 1 W for Ti, in the lowest arrangement found, stress-free: the share changes"], "method": "Plane-wave PAW DFT in VASP 6.6.1 (a patched build, r10), at 0 K and without spin, in a neutral periodic cell, Ti₅Sc₂WO₁₆. It has a cutoff of 600 eV, mostly the GW potentials, a correction for Pulay stress, and 16 k-points, moved a quarter of a step off Γ. The learned potential PET-MAD relaxed all 12 distinct arrangements of the added and missing atoms. It then searched for distortions from 202 shaken starts, and PBEsol relaxed its lowest 6 minima and went on from the lowest. The arrangements had two searches, of which the second and longer favoured symmetric ones, and replaced the first only if PBEsol put it 3 meV per formula unit lower. As the cell repeats, its added Sc and W atoms form an endless network of sites under 4.7 Å apart. Each functional relaxed the atoms and the lattice itself, and went on downhill wherever a vibration at Γ was unstable, alone or with a strain, whose stiffness was taken from the learned potential. So only distortions with this cell's period were tried. Each other phase has its own search and relaxations, in a cell and on a k-mesh of its own. The α-PbO₂-type cell had no test of its vibrations in DFT. HSE06's energies are for the r²SCAN+rVV10 structures, as PBEsol's on a fine k-mesh plus the hybrid's change from it on a coarse one.", "definitions": "A formula unit is that of the undoped host, TiO₂, with its share of any added or missing atoms. Energies have no zero-point or thermal part, and no surfaces. A cell's framework is the bonds of the cations on Ti's sites, up to 1.3 times each one's mean length. The cell counts as its phase while it keeps most of the ideal framework's bonds, gains few others, and keeps roughly its shape, so it may be tilted, distorted, or rebuilt around a dopant. Coordinations are Hoppe's effective ones.", "known_errors": ["Against measurements, where the first method is judged by marks that were set beforehand.", "The enthalpy from undoped rutile to anatase, brookite and α-PbO₂-type TiO₂, in r²SCAN+rVV10, PBEsol, the LDA and HSE06: 3 changes are off by 169%, 287%, 240% and 305% of their mean size (mark 50%); the sign is right in 0, 0, 0 and 0 of 3 (mark 100%). That misses.", "Every method here puts undoped anatase, brookite and α-PbO₂-type TiO₂ below rutile, though all three are measured to lie above it.", "In four cases, finer k-meshes moved these energies by up to 1.5 meV per formula unit (6% of that difference), and HSE06's by up to 4 meV (1% of that one).", "A doped cell is one arrangement, and not an average over them. So the arrangement, and the cell's shape, can decide the sign of a change, and of a trend with the share.", "The learned potential slightly favours polar forms. Of the first 135 cells that were searched again from another seed, two ended lower, by 1 and 4 meV per formula unit. "], "the anatase phase's energy over the rutile one's, in meV per formula unit": {"r²SCAN+rVV10": 10.0, "PBEsol": -47.2, "LDA": -19.9, "HSE06": -78.2, "methods_agree_on_the_sign": "no"}, "the α-PbO₂-type phase's energy over the rutile one's, in meV per formula unit": {"r²SCAN+rVV10": -65.1, "PBEsol": -52.0, "LDA": -58.8, "HSE06": -51.5, "methods_agree_on_the_sign": "yes"}, "changes": {"from": "rutile TiO₂, stress-free", "the anatase phase's energy over the rutile one's, in meV per formula unit": {"r²SCAN+rVV10": 14.3, "PBEsol": 15.6, "LDA": 14.7, "HSE06": 13.1, "methods_agree_on_the_sign": "yes"}, "the α-PbO₂-type phase's energy over the rutile one's, in meV per formula unit": {"r²SCAN+rVV10": -38.5, "PBEsol": -29.6, "LDA": -30.3, "HSE06": -45.3, "methods_agree_on_the_sign": "yes"}}, "each_phase_in_r²SCAN+rVV10": {"rutile": {"space_group": "Imm2", "a_b_c_A": [4.648, 4.648, 3.025], "volume_per_formula_unit_A3": 32.67, "mean_bond_A_and_coordination": {"Ti": [1.945, 5.6], "Sc": [2.081, 5.9], "W": [1.898, 5.6]}, "framework's_bonds": {"ideal": 48, "lost": 0, "new": 0}, "largest_shift_from_an_ideal_site_A": 0.19, "HSE06_gap_eV": 3.38}, "anatase": {"space_group": "Cm", "a_b_c_A": [3.83, 3.823, 9.776], "volume_per_formula_unit_A3": 35.78, "mean_bond_A_and_coordination": {"Ti": [1.948, 5.8], "Sc": [2.064, 5.9], "W": [1.904, 5.8]}, "framework's_bonds": {"ideal": 48, "lost": 0, "new": 0}, "largest_shift_from_an_ideal_site_A": 0.15, "HSE06_gap_eV": 3.68}, "α-PbO₂-type": {"space_group": "P1", "a_b_c_A": [4.633, 5.558, 4.97], "volume_per_formula_unit_A3": 31.99, "mean_bond_A_and_coordination": {"Ti": [1.931, 5.3], "W": [1.893, 5.5], "Sc": [2.102, 5.8]}, "framework's_bonds": {"ideal": 48, "lost": 0, "new": 0}, "largest_shift_from_an_ideal_site_A": 0.25, "HSE06_gap_eV": 4.18}}, "run_times": ["a search with the learned potential PET-MAD, 3 runs (24 atoms): 85 to 110 s each on 16 vCPUs (AMD EPYC, Intel Xeon).", "a search with the learned potential PET-MAD, 3 runs (24 atoms): 94 to 190 s each on 32 vCPUs (AMD EPYC, Intel Xeon).", "PBEsol relaxation in VASP, 17 runs (24 atoms): 91 to 428 s each on 16 vCPUs (AMD EPYC, Intel Xeon).", "PBEsol forces on displaced atoms in VASP, 10 runs (24 atoms): 738 to 1,870 s each on 16 vCPUs (AMD EPYC, Intel Xeon).", "r²SCAN+rVV10 relaxation in VASP, 3 runs (24 atoms): 416 to 1,704 s each on 16 vCPUs (AMD EPYC, Intel Xeon).", "PBEsol permittivity and Born charges by perturbation theory in VASP, 3 runs (24 atoms): 713 to 1,546 s each on 16 vCPUs (AMD EPYC).", "r²SCAN+rVV10 forces on displaced atoms in VASP, 6 runs (24 atoms): 789 to 2,037 s each on 16 vCPUs (AMD EPYC).", "r²SCAN+rVV10 relaxation under constant forces in VASP (24 atoms): 1,552 s on 16 vCPUs (Intel Xeon).", "r²SCAN+rVV10 levels on a fine mesh in VASP (24 atoms): 574 s on 16 vCPUs (AMD EPYC).", "PBEsol relaxation under constant forces in VASP (24 atoms): 365 s on 16 vCPUs (Intel Xeon).", "PBEsol levels on a fine mesh in VASP, 4 runs (24 atoms): 285 to 441 s each on 16 vCPUs (AMD EPYC, Intel Xeon).", "LDA relaxation in VASP, 3 runs (24 atoms): 78 to 369 s each on 16 vCPUs (AMD EPYC, Intel Xeon).", "LDA forces on displaced atoms in VASP, 2 runs (24 atoms): 890 to 920 s each on 16 vCPUs (AMD EPYC).", "LDA permittivity and Born charges by perturbation theory in VASP (24 atoms): 2,910 s on 16 vCPUs (AMD EPYC).", "LDA relaxation under constant forces in VASP (24 atoms): 411 s on 16 vCPUs (AMD EPYC).", "LDA levels on a fine mesh in VASP (24 atoms): 397 s on 16 vCPUs (AMD EPYC).", "HSE06 single point in VASP, 3 runs (24 atoms): 656 to 986 s each on 32 vCPUs (AMD EPYC, Intel Xeon).", "dielectric-dependent hybrid single point in VASP (24 atoms): 558 s on 32 vCPUs (AMD EPYC)."]}